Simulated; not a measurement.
{"formula": "Ag4Ga3", "space_group": "R-3", "property": "relaxed structure and formation energy", "method": {"name": "r²SCAN", "program": "dft", "known_error": "On alloys and other crystals with few anions or none in our tests, it missed measured formation enthalpies by 0.05 eV per atom and volumes by 1.5% on average. Its competing phases and elements may have used any of our builds. Put on one zero, their energies agreed within 0.13 meV per atom in nine of ten, but about one magnetic run in fifty ended in another state."}, "notes": ["A learned potential took the relaxation's first steps, and DFT finished it. No distortion of lower symmetry was looked for, except any that an order of spins or orbitals brings, so the crystal may be unstable against one.", "The hull is built from a list of measured and predicted phases of these elements, in the same method. Most of those were relaxed by a learned potential and then loosely by DFT, which in a few left the potential's cell as it was.", "In our tests the cohesive energies of 22 transition metals missed by 0.4 eV per atom on average, and a compound carries its elements' errors in proportion.", "The states at the Fermi level are averaged over about 0.1 eV.", "A label such as Ag1 counts that element's sites, in the structure's order.", "The formation energy is relative to fcc Ag and α-Ga.", "Our list of phases has no other structure of this formula, so none was compared."], "caution": "Some of these results are doubtful; see the notes after them.", "structure": {"cell": {"a": 11.964, "c": 5.862}, "sites": [["Ag", "3a", 0, 0, 0], ["Ag", "3b", 0, 0, 0.5], ["Ag", "18f", 0.0352, 0.2408, 0.3109], ["Ga", "18f", 0.04, 0.228, 0.808]], "relaxed_in": "r²SCAN", "before_relaxation": {"source": "a calculated one from the Alexandria database", "space_group": "R-3", "cell": {"a": 12.223, "c": 5.772}, "sites": [["Ag", "3a", 0, 0, 0], ["Ag", "3b", 0, 0, 0.5], ["Ag", "18f", 0.0515, 0.2512, 0.2008], ["Ga", "18f", 0.05, 0.2323, 0.7078]]}}, "values": {"formation_energy_eV_per_atom": 0.065, "energy_above_hull_meV_per_atom": 76, "cohesive_energy_eV_per_atom": 2.79, "band_gap_eV": 0.0, "states_at_fermi_level_per_eV_per_atom": 0.28, "unenhanced_sommerfeld_coefficient_mJ_per_K2_per_mol_of_atoms": 0.67, "density_g_per_cm3": 8.78, "volume_Å3_per_atom": 17.3, "magnetic_order": "none", "dimensions_of_bonding": 3, "is_polar": false, "nearest_neighbours_Å": {"Ag–Ga": 2.64, "Ag–Ag": 2.81}, "neighbours": {"Ag1": "6 Ga at 2.76 Å and 8 Ag (2 at 2.93 and 6 at 3.25 Å)", "Ag2": "8 Ag (6 at 2.91 and 2 at 2.93 Å) and 6 Ga at 3.10 Å", "Ag3": "6 Ga at 2.64 to 2.95 Å and 5 Ag at 2.81 to 3.25 Å", "Ga": "8 Ag at 2.64 to 3.10 Å and 1 Ga at 2.83 Å"}, "lowest_mixture_of_other_formulas": [{"formula": "Ag3Ga", "space_group": "R3", "share_of_atoms": 0.762, "formation_energy_eV_per_atom": -0.014, "structure_is_by_analogy": true}, {"formula": "Ga", "share_of_atoms": 0.238}], "energy_above_that_mixture_meV_per_atom": 76}, "notes_on_the_results": {"notes": ["The crystal's relaxation moved far from the starting structure.", "No lower state came from starting with parallel spins.", "Its electrons could fill whole bands, but these overlap the next by at least 1.23 eV."]}, "run_times": {"relaxation_and_ground_state": ["The learned potential PET-MAD, first guess at the structure, which DFT may not use (14 atoms): 20 s on 4 vCPUs (AMD EPYC).", "r²SCAN single point, 2 runs (14 atoms): 14 s (135 k-points, light settings) and 20 s (54 k-points, spin-polarised) on 4 vCPUs (Intel Xeon).", "r²SCAN single point, 3 runs (14 atoms): from 4 s to 8 s (both of those: 135 k-points, spin-polarised, light settings) on 16 vCPUs, summing to 18 s.", "r²SCAN relaxation, 2 runs (14 atoms): 13 s (175 k-points, 10 steps) and 26 s (490 k-points, 4 steps) on 16 vCPUs.", "r²SCAN single point with band energies (14 atoms, 224 k-points, bands at 192 k-points): 32 s on 16 vCPUs (Intel Xeon).", "Together these used 27 vCPU-minutes."]}}